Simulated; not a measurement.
{"formula": "CdCON2H4Cl2", "space_group": "P-1", "property": "point defect", "of": {"defect": "O vacancy"}, "method": {"name": "r²SCAN+rVV10 supercell at one k-point, searched from several starting structures in PBEsol, corrected for its size, and set against HSE06's band edges", "program": "VASP 6.6.1, with our DFT code for the band edges and the permittivity, and pydefect 0.10.1 for the correction", "known_error": "Seven anion vacancies' levels were 0.6 eV from measured ones on average; formation energies were 0.5 eV off for Schottky and Frenkel pairs, nearly all in halides, and a like calculation of neutral oxygen vacancies was 0.8 eV off."}, "notes": ["Charges from +2 to 0 were calculated, in a supercell of 88 atoms whose images lie 10.4 Å apart. There, at one mean-value k-point, away from Γ, VASP relaxed six defect structures with PBEsol, and then, with r²SCAN+rVV10, the best at each charge that the defect held. A relaxation stops, often at its first step in the second functional, once it is predicted to gain under 4 meV more in the first or 8 meV in the second, and that gain is counted. One that runs out of steps may have up to 50 meV left. The size correction (after Kumagai and Oba) uses a static permittivity of 4.6 to 6.9 by axis.", "The remaining notes are on the crystal's structure and ground state.", "The gap in r²SCAN+rVV10 is typically 20 to 30% too narrow, by our tests."], "caution": "Some of these results are doubtful; see the notes after them.", "values": {"host_band_gap_eV": 5.25, "stable_charges": [2, 0], "further_charges_may_be_stable": true, "transition_levels": [{"charges": "+2/0", "above_valence_band_eV": 1.43, "below_conduction_band_eV": 3.82}], "formation_energy_with_fermi_level_at_valence_band_top_eV": {"+2": -1.49, "0": 1.37}, "formation_energy_with_fermi_level_in_mid_gap_eV": 1.37, "growth_for_these_energies": {"chemical_potentials_from_elements_at_0_K_eV": {"O": -2.28}, "in_equilibrium_with": ["the phases into which the crystal would decompose, in its place", "elemental C", "solid CdCO₃ from the Materials Project", "solid NH₄Cl from the Materials Project", "solid Cd(NH₃)₂Cl₂ from the Materials Project", "solid NH₄CdCl₃ from the Materials Project"]}}, "structure": {"cell": {"a": 3.739, "b": 8.072, "c": 9.648, "alpha": 76.63, "beta": 85.81, "gamma": 83.45}, "sites": [["Cd", "2i", 0.2633, 0.3823, 0.1828], ["C", "2i", 0.3221, 0.9713, 0.3135], ["O", "2i", 0.2145, 0.1228, 0.3245], ["N", "2i", 0.2288, 0.8386, 0.4151], ["N", "2i", 0.4802, 0.0613, 0.8011], ["H", "2i", 0.0828, 0.8579, 0.5041], ["H", "2i", 0.3343, 0.7182, 0.4134], ["H", "2i", 0.3727, 0.182, 0.801], ["H", "2i", 0.3698, 0.964, 0.8697], ["Cl", "2i", 0.19, 0.695, 0.9894], ["Cl", "2i", 0.2933, 0.5015, 0.6816]], "relaxed_in": "r²SCAN+rVV10", "starting_structure": "a measured one from the Crystallography Open Database"}, "ground_state": {"method": "r²SCAN+rVV10", "program": "our DFT code", "energy_above_hull_meV_per_atom": 11, "magnetic_order": "none"}, "notes_on_the_results": {"notes": ["Aligned by the mean electrostatic potential, HSE06's valence-band top lies 0.66 eV below r²SCAN+rVV10's, and its conduction-band bottom 0.32 eV above r²SCAN+rVV10's, whose gap is 4.28 eV with the supercell's settings. Unless it is said below, a deep level stays put while those edges move, so its depth changes by that edge's shift.", "The level (+2/0) takes more than one electron at once (negative U), and there the charge +1 lies 1.00 eV higher.", "At a charge of +2, one H atom nearby moves 2.0 Å, and then has 1 O at 1.07 Å, while one other H atom moves 1.8 Å. At a charge of 0, one H atom nearby moves 1.2 Å away from the site, and then has 1 N at 1.02 Å, while 2 other H atoms move 0.7 to 0.9 Å towards the site.", "By these energies the crystal can't form from Cl₂, H₂, N₂ and O₂ at 1000 K and 1 bar (−1.20 eV for Cl, −0.71 eV for H, −1.03 eV for N and −1.10 eV for O), so, of the growths that its competing phases allow, the one that needs the least of those gases is taken, whether or not it is the best. These energies put the crystal 8 meV per atom above its competing phases of other formulas, which is within the functional's error, so it is taken as level with them, which narrows the chemical potentials' range or fixes them.", "No run was made at a negative charge, since the search stops where PBEsol shows no level of the defect's own for more electrons, so such a state isn't ruled out.", "With the Fermi level at the valence-band top, the formation energy is 0.95 eV at a charge of +1. By these runs that charge is never stable.", "With the Fermi level less than 0.74 eV above the valence-band top its energy is below zero, so it would form until it had pushed the Fermi level back.", "Only the nearest neighbours are listed, so longer bonds may be left out. HSE06 often makes so wide a gap too narrow, by a few tenths of an eV or, in the widest, by over 2 eV, so levels may lie further from one edge or both than is given, and one just inside the true gap may be missed. The edges' error also passes into the formation energies of charged states, and of those with a shallow or localised carrier."]}, "run_times": {"this_property": ["Our DFT code, r²SCAN single point (22 atoms, 36 k-points): 17 s on 4 vCPUs (AMD EPYC).", "Our DFT code, r²SCAN single point (22 atoms, 144 k-points): 12 s on 16 vCPUs (AMD EPYC).", "Our DFT code, r²SCAN single point with band energies, 2 runs (22 atoms, 36 k-points): 7 s (bands at 29 k-points) and 14 s (bands at 131 k-points) on 16 vCPUs (AMD EPYC).", "Our DFT code, HSE06 single point with band energies (22 atoms, 20 k-points, bands at 2 k-points): 46 s on 16 vCPUs (AMD EPYC).", "Our DFT code, r²SCAN single point with band energies (22 atoms, 96 k-points, bands at 4 k-points): 9 s on 16 vCPUs (AMD EPYC).", "Our DFT code, r²SCAN DFPT Γ-point phonons, permittivity and Born charges with their ground state (22 atoms, 36 k-points, further k-points of its own for the field's response): 41 s on 16 vCPUs (AMD EPYC).", "pydefect, finite-size charge corrections, 10 runs: 2 to 3 s each on 4 vCPUs, summing to 23 s.", "Its runs, timed or not, include those on the perfect crystal, and any on an element, but not those behind its hull of competing phases."]}}